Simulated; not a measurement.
{"formula": "Ti2NbP", "space_group": "Cmcm", "property": "electric field gradients and quadrupole couplings", "method": {"name": "r²SCAN", "program": "dft", "known_error": "In our tests on 74 crystals, 83 quadrupole couplings of various elements lay typically 10% from the measured ones, and within 25% four times in five, though small ones can be far off."}, "notes": ["The gradients are for atoms at rest. Vzz is the tensor's principal value of largest size. A coupling is the size of eQVzz/h, for the isotope's tabulated quadrupole moment Q (Stone, IAEA, INDC(NDS)-0833, 2021)."], "caution": "Some of these results are doubtful; see the notes after them.", "structure": {"cell": {"a": 3.434, "b": 9.461, "c": 7.663}, "sites": [["Ti", "8f", 0, 0.1396, 0.0468], ["Nb", "4c", 0, 0.4471, 0.25], ["P", "4c", 0, 0.7352, 0.25]], "relaxed_in": "r²SCAN", "starting_structure": "a guess, made by putting other elements into another crystal's structure, and relaxing or resizing it with learned potentials"}, "values": {"sites": {"Ti": {"Vzz_1e21_V_per_m2": -1.37, "asymmetry": 0.87, "isotope": "49Ti", "quadrupole_coupling_size_MHz": 8.18, "highest_NQR_line_MHz": 1.61}, "Nb": {"Vzz_1e21_V_per_m2": -5.5, "asymmetry": 0.16, "Vzz_axis": "along a", "isotope": "93Nb", "quadrupole_coupling_size_MHz": 42.5, "highest_NQR_line_MHz": 7.07}, "P": {"Vzz_1e21_V_per_m2": 1.66, "asymmetry": 0.3}}}, "ground_state": {"method": "r²SCAN", "program": "dft", "energy_above_hull_meV_per_atom": 0, "magnetic_order": "none"}, "notes_on_the_results": {"notes": ["By Löwdin's projections, Nb's d orbitals hold 4.49 electrons, and dxy + dx²−y² − (dxz + dyz)/2 − dz² is −0.14, with z along the axis of Vzz. These counts move charge from anions to cations, so they compare only between sites with like neighbours, and to about 0.03 electron. A positive imbalance makes Vzz more positive, but uneven p orbitals, which aren't counted, often outweigh it.", "At Ti and P, a coarser mesh of k-points may change the gradient by up to a quarter, or by 0.04 × 10²¹ V/m² where it is small.", "Where the asymmetry is near 1, Vzz's sign and axis say little."]}, "run_times": {"this_property": ["r²SCAN single point with electric field gradients, 2 runs (8 atoms): 10 s (1,470 k-points) and 17 s (3,456 k-points) on 16 vCPUs (AMD EPYC).", "r²SCAN single point (8 atoms, 800 k-points): 26 s on 4 vCPUs (AMD EPYC).", "Together these used 8.9 vCPU-minutes."]}}